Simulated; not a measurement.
{"formula": "BaCuScS3", "space_group": "Cmcm", "property": "Bader charges", "method": {"name": "r²SCAN, with Bader's analysis of the density", "program": "our DFT code", "known_error": "In our tests on over 100 crystals, our DFT code's and VASP's mean charges of an element differed by 0.01 e in the median, and by about 0.3 e at most, in perchlorates, where our DFT code's match a calculation with all the electrons."}, "notes": ["A Bader charge is not an oxidation state: in a salt it's usually smaller, and in an alloy it also counts how the atoms share the space.", "Our own script averages the atoms' charges, and gives any maximum of the density on a bond between two like atoms of a non-metal or metalloid to those atoms.", "The remaining notes are on the crystal's structure and ground state.", "r²SCAN puts Cu's and Ag's filled d levels too high, so such a compound's gap is typically 0.6 to 1.1 eV too narrow, and can close."], "values": {"mean_charges_e": {"Ba": 1.48, "Cu": 0.44, "Sc": 1.86, "S": -1.26}, "mean_basin_volumes_Å3": {"Ba": 25.2, "Cu": 12.6, "Sc": 10.2, "S": 26.8}}, "structure": {"cell": {"a": 3.894, "b": 13.443, "c": 9.805}, "sites": [["Ba", "4c", 0, 0.256, 0.25], ["Cu", "4c", 0, 0.5329, 0.25], ["Sc", "4a", 0, 0, 0], ["S", "4c", 0, 0.9375, 0.25], ["S", "8f", 0, 0.3732, 0.5544]], "relaxed_in": "r²SCAN", "starting_structure": "a calculated one from the Materials Project"}, "ground_state": {"method": "r²SCAN", "program": "our DFT code", "energy_above_hull_meV_per_atom": 0, "magnetic_order": "none"}, "run_times": {"this_property": ["Our DFT code, r²SCAN single point with Bader charges (12 atoms, 160 k-points): 12 s on 4 vCPUs (AMD EPYC)."]}}